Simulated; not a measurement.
{"formula": "Fr2NiO2", "space_group": "I4/mmm", "property": "relaxed structure and formation energy", "method": {"name": "r²SCAN+U+rVV10 (U = 2.4 eV on Ni)", "program": "dft", "known_error": "On oxides and halides with a U in our tests, it missed measured formation enthalpies by 0.03 eV per atom and volumes by 2% on average."}, "notes": ["DFT took every step of the relaxation. No distortion of lower symmetry was looked for, except any that an order of spins or orbitals brings, so the crystal may be unstable against one.", "The values with spin–orbit coupling rest on a further run, with no atom moved and the spins started along c. All the others leave it out.", "The hull is built from a list of measured and predicted phases of these elements, in the same method. Most of those were relaxed by a learned potential and then loosely by DFT, which in a few left the potential's cell as it was.", "The energies of the metals with a U, and of O₂, F₂ and Cl₂, each have a shift that is fitted to measured formation enthalpies.", "The formation energy is relative to bcc Fr (a calculated form, as the solid has never been made), Ni's fitted energy and O₂'s fitted energy.", "Nearly all the compounds of Fr from which the hull is built are copies of like elements' compounds, so a missing competing phase is likelier than usual.", "Francium has no stable isotope, so this crystal is radioactive.", "Its gap is called direct or indirect in the zone of the magnetic cell, which is twice as large as the crystal's primitive cell and folds its bands.", "In our tests on oxides, the gap in r²SCAN with a U missed measured ones by 0.5 eV on average, and was about as often too wide as too narrow.", "r²SCAN+U+rVV10 can choose the wrong magnetic order, or give one to a crystal that really has none."], "structure": {"cell": {"a": 4.432, "c": 13.763}, "sites": [["Fr", "4e", 0, 0, 0.3482], ["Ni", "2a", 0, 0, 0], ["O", "4e", 0, 0, 0.123]], "relaxed_in": "r²SCAN+U+rVV10 (U = 2.4 eV on Ni)", "before_relaxation": {"source": "a guess, made by putting other elements into another crystal's structure, with its cell estimated from like compounds, by learned potentials and a fit to DFT's volumes", "space_group": "I4/mmm", "cell": {"a": 4.538, "c": 14.034}, "sites": [["Fr", "4e", 0, 0, 0.349], ["Ni", "2a", 0, 0, 0], ["O", "4e", 0, 0, 0.1231]]}}, "values": {"formation_energy_eV_per_atom": -1.191, "energy_above_hull_meV_per_atom": 0, "band_gap_eV": 2.7, "gap_is_direct": false, "least_direct_gap_eV": 2.77, "density_g_per_cm3": 6.59, "volume_Å3_per_atom": 27.04, "magnetic_order": "antiferromagnetic", "kind_of_order_is_decided_in_this_method": true, "net_moment_μB_per_formula_unit": 0.0, "formation_energy_with_spin_orbit_eV_per_atom": -1.197, "band_gap_with_spin_orbit_eV": 2.63, "dimensions_of_bonding": 3, "is_polar": false, "nearest_neighbours_Å": {"Ni–O": 1.69, "Fr–O": 3.1}, "neighbours": {"Fr": "5 O (1 at 3.10 and 4 at 3.16 Å) [FrO₅ square pyramid]", "Ni": "2 O at 1.69 Å (180° apart)", "O": "1 Ni at 1.69 Å and 5 Fr (1 at 3.10 and 4 at 3.16 Å)"}, "shortest_distances_of_other_pairs_Å": {"Fr–Ni": 3.77}, "lowest_mixture_of_other_formulas": [{"formula": "Fr2O", "space_group": "R-3m", "share_of_atoms": 0.6, "formation_energy_eV_per_atom": -1.164, "structure_is_by_analogy": true}, {"formula": "NiO", "space_group": "Fm-3m", "share_of_atoms": 0.4, "formation_energy_eV_per_atom": -1.23, "structure_is_from": "the Materials Project"}], "energy_above_that_mixture_meV_per_atom": 0}, "notes_on_the_results": {"notes": ["No other structure of this formula was found to lie lower.", "The relaxed crystal is itself among the listed phases, one built by analogy with a form of Cs₂NiO₂.", "Occupations of the d shells' natural orbitals, out of 1 for each spin, with U = 2.4 eV on Ni: Ni, majority 1.00 × 4, 0.87 and minority 0.99 × 2, 0.84, 0.33 × 2."]}, "run_times": {"relaxation_and_ground_state": ["r²SCAN+U+rVV10 single point, 9 runs: from 5 s (5 atoms, 75 k-points, light settings) to 29 s (5 atoms, 75 k-points, spin-polarised) on 4 vCPUs, summing to 2.0 min.", "r²SCAN+U+rVV10 single point (10 atoms, 144 k-points, spin-polarised): 30 s on 16 vCPUs (Intel Xeon).", "r²SCAN+U+rVV10 relaxation (5 atoms, 75 k-points, spin-polarised, 7 steps): 58 s on 4 vCPUs (AMD EPYC).", "r²SCAN+U+rVV10 single point with band energies, 2 runs (10 atoms, 144 k-points, spin-polarised): 21 s (bands at 61 k-points) and 78 s (bands at 99 k-points) on 16 vCPUs.", "r²SCAN+U+rVV10 single point with band energies (10 atoms, 25 k-points, bands at 12 k-points, spin-polarised): 65 s on 4 vCPUs (Intel Xeon).", "r²SCAN+U+rVV10+SOC single point with band energies (10 atoms, 25 k-points, bands at 12 k-points): 79 s on 16 vCPUs (Intel Xeon).", "Together these used 72 vCPU-minutes."]}}